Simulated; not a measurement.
{"formula": "Sc8Fe2Rh", "space_group": "C2/m", "property": "plasma frequency and Fermi velocity", "method": {"name": "r²SCAN", "program": "The DFT code and BoltzTraP2 26.3.1", "known_error": "In our tests on 28 metals, its plasma frequencies missed the measured ones by 13% in the median and were mostly too high, most of all in the magnets Fe and FeSn, at 1.7 and 2.6 times the measured."}, "notes": ["BoltzTraP2 interpolated the bands from 927 irreducible k-points. The sums over the Fermi surface are at 300 K, without spin–orbit coupling. The plasma frequency is Drude's, unscreened. All electrons are taken to have one mean free path λ, which isn't calculated. Correlations that make electrons heavier are left out.", "These are the figures of the magnetic order that is given, and can change much with that order.", "The remaining notes are on the crystal's structure and ground state.", "r²SCAN puts the magnetic metals Cr, Fe and Co too low in energy beside many of their compounds, so one that has been made can seem unstable, most of all where that element is among its competing phases.", "r²SCAN can give a metal moments that are too large, or that the real one lacks, and can choose the wrong order."], "values": {"plasma_frequency_eV": 1.71, "rms_fermi_velocity_1e5_m_per_s": 1.75, "resistivity_times_mean_free_path_1e-16_ohm_m2": 31.8, "lowest_plasma_frequency_eV": 1.42, "highest_plasma_frequency_eV": 1.86, "resistivity_times_mean_free_path_along_best_axis_1e-16_ohm_m2": 26.2, "resistivity_times_mean_free_path_along_worst_axis_1e-16_ohm_m2": 43.9}, "structure": {"cell": {"a": 7.854, "b": 11.695, "c": 5.188, "beta": 108.54}, "sites": [["Sc", "4g", 0, 0.2167, 0], ["Sc", "4i", 0.3627, 0, 0.1867], ["Sc", "8j", 0.2022, 0.131, 0.5995], ["Fe", "4h", 0, 0.3134, 0.5], ["Rh", "2a", 0, 0, 0]], "relaxed_in": "r²SCAN", "starting_structure": "a calculated one from the Alexandria database"}, "ground_state": {"method": "r²SCAN", "program": "dft", "energy_above_hull_meV_per_atom": 154, "magnetic_order": "antiferromagnetic"}, "notes_on_the_results": {"notes": ["The plasma frequency is 1.86 eV at 4° from [10−1], 1.81 along b and 1.42 at 24° from the normal to the ab plane, with a root mean square of 1.71. On their own k-mesh, these sums have 0.75 states per eV and atom at the Fermi level.", "The resistivity times λ is 26.2 × 10⁻¹⁶ Ω m² at 3° from [10−1], 30.0 along b and 43.9 at 24° from the normal to the ab plane, with a harmonic mean of 31.8."]}, "run_times": {"this_property": ["r²SCAN single point with band energies, 9 runs (22 atoms, 245 k-points, spin-polarised): from 89 s (bands at 53 k-points) to 3.5 min (bands at 320 k-points) on 16 vCPUs, summing to 22 min.", "BoltzTraP2, band interpolation and Boltzmann transport, 4 runs (22 atoms, 24 bands): from 9 s (53 irreducible k-points) to 11 s (140 irreducible k-points) on 4 vCPUs (Intel Xeon), summing to 39 s.", "Together these used 5.8 vCPU-hours."]}}